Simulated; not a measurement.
{"formula": "Cs3RbK4Br8", "space_group": "R-3m", "property": "band gap", "method": {"name": "HSE06, without phonons or spin–orbit coupling, but for the values that name the coupling", "program": "dft"}, "notes": ["Whether the gap is direct is left open, since the calculated cell is nearly 4 copies of a smaller one, whose bands it folds together.", "The change that spin–orbit coupling makes to the gap is from HSE06 made self-consistent with it."], "structure": {"cell": {"a": 9.607, "c": 23.957}, "sites": [["Cs", "9d", 0.5, 0, 0.5], ["Rb", "3b", 0, 0, 0.5], ["K", "3a", 0, 0, 0], ["K", "9e", 0.5, 0, 0], ["Br", "6c", 0, 0, 0.2597], ["Br", "18h", 0.1631, 0.8369, 0.591]], "relaxed_in": "r²SCAN+rVV10", "starting_structure": "a calculated one from the Alexandria database"}, "values": {"band_gap_eV": 5.52, "gap_type": null, "least_direct_gap_eV": null, "band_gap_with_spin_orbit_eV": 5.36}, "ground_state": {"method": "r²SCAN+rVV10", "program": "dft", "energy_above_hull_meV_per_atom": 27, "band_gap_eV": 4.86, "magnetic_order": "none"}, "notes_on_the_results": {"on_the_method": {"known_error": "In our tests on ten ionic halides to which it gave 4 to 6 eV, HSE06 was 1.1 to 2.6 eV narrower than the measured band gap."}}, "run_times": {"this_property": ["HSE06 single point (16 atoms, 2×2×2 k-mesh): 7 s on 16 vCPUs (AMD EPYC).", "r²SCAN+SOC single point with band energies (16 atoms, 2×2×2 k-mesh, with a search for the band edges over many further k-points): 15 s on 16 vCPUs (Intel Xeon).", "HSE06 single point with band energies (16 atoms, 9 k-points, bands at 3 k-points): 16 s on 16 vCPUs (AMD EPYC).", "HSE06+SOC single point (16 atoms, 9 k-points): 29 s on 16 vCPUs (AMD EPYC).", "r²SCAN single point, 2 runs (16 atoms): 7 s (16 k-points) and 12 s (4×4×4 k-mesh) on 4 vCPUs.", "r²SCAN single point with band energies (16 atoms, 16 k-points, bands at 26 k-points): 8 s on 16 vCPUs (Intel Xeon).", "r²SCAN single point with band energies (16 atoms, 16 k-points, bands at 3 k-points): 9 s on 4 vCPUs (AMD EPYC).", "Together these used 22 vCPU-minutes."]}}